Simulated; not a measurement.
{"formula": "Tl2(SeH)Cl", "space_group": "P2_1/m", "property": "relaxed structure and formation energy", "method": {"name": "r²SCAN+rVV10", "program": "our DFT code"}, "notes": ["The values with spin–orbit coupling rest on a further run, with no atom moved. All the others leave it out. In our tests on six compounds, our DFT code and VASP differed by 0.01 eV per atom on average in the coupling's effect on the formation energy.", "The hull is built from a list of measured and predicted phases of these elements, in the same method. Most of those were relaxed by a learned potential and then loosely by DFT, which in a few left the potential's cell as it was.", "Without spin–orbit coupling, which lowers free atoms of Tl, Pb, Bi and Po, the cohesive energy is too high.", "The formation energy leaves out zero-point energy, which matters with so much hydrogen.", "A label such as Tl1 counts that element's sites, in the structure's order.", "The formation energy is relative to hcp Tl, H₂ molecules, trigonal Se and Cl₂ molecules.", "Our list of phases has no other structure of this formula, so none was compared.", "Without spin–orbit coupling, the gap in r²SCAN+rVV10 of a halide of Tl or Pb is typically about 10% too narrow.", "With spin–orbit coupling a gap in r²SCAN+rVV10 is usually too narrow, so it needn't be nearer the real one than the gap without."], "caution": "Some of these results are doubtful; see the notes after them.", "structure": {"cell": {"a": 6.761, "b": 4.901, "c": 8.496, "beta": 113.43}, "sites": [["Tl", "2e", 0.1316, 0.25, 0.4352], ["Tl", "2e", 0.6888, 0.25, 0.9101], ["H", "2e", 0.6131, 0.25, 0.2036], ["Se", "2e", 0.5574, 0.25, 0.3547], ["Cl", "2e", 0.0729, 0.25, 0.8306]], "relaxed_in": "r²SCAN+rVV10", "before_relaxation": {"source": "a calculated one from the Alexandria database", "space_group": "P2_1/m", "cell": {"a": 7.957, "b": 4.743, "c": 8.517, "beta": 112.96}, "sites": [["Tl", "2e", 0.1856, 0.25, 0.4968], ["Tl", "2e", 0.7412, 0.25, 0.9271], ["H", "2e", 0.5749, 0.25, 0.1758], ["Se", "2e", 0.5293, 0.25, 0.3297], ["Cl", "2e", 0.0407, 0.25, 0.804]]}}, "values": {"formation_energy_eV_per_atom": -0.599, "energy_above_hull_meV_per_atom": 36, "cohesive_energy_eV_per_atom": 2.81, "band_gap_eV": 1.63, "gap_is_direct": false, "least_direct_gap_eV": 1.78, "density_g_per_cm3": 6.74, "volume_Å3_per_atom": 25.83, "magnetic_order": "none", "formation_energy_with_spin_orbit_eV_per_atom": -0.538, "band_gap_with_spin_orbit_eV": 1.42, "least_direct_gap_with_spin_orbit_eV": 1.57, "dimensions_of_bonding": 3, "is_polar": false, "nearest_neighbours_Å": {"H–Se": 1.47, "Tl–Cl": 2.93, "Tl–Se": 3.21}, "neighbours": {"Tl1": "4 Se (1 at 3.21, 2 at 3.26 and 1 at 3.66 Å), 2 Cl at 3.25 Å and 2 Tl at 3.46 Å [1 more Cl at 3.54 Å]", "Tl2": "3 Cl (1 at 2.93 and 2 at 3.26 Å) and 2 Se at 3.29 Å [TlCl₃Se₂ square pyramid]", "H": "1 Se at 1.47 Å, facing 2 Cl at 3.33 Å (Se–H···Cl 118°, beyond van der Waals contact)", "Se": "1 H at 1.47 Å and 6 Tl at 3.21 to 3.66 Å", "Cl": "5 Tl (1 at 2.93, 2 at 3.25 and 2 at 3.26 Å)"}, "lowest_mixture_of_other_formulas": [{"formula": "TlCl", "space_group": "Pm-3m", "share_of_atoms": 0.4, "formation_energy_eV_per_atom": -1.214, "structure_is_from": "the Materials Project"}, {"formula": "TlSe", "space_group": "I4/mcm", "share_of_atoms": 0.4, "formation_energy_eV_per_atom": -0.371, "structure_is_from": "the Materials Project"}, {"formula": "H2", "space_group": "I4/mmm", "share_of_atoms": 0.2, "formation_energy_eV_per_atom": -0.004, "structure_is_from": "the Materials Project"}], "energy_above_that_mixture_meV_per_atom": 36}, "notes_on_the_results": {"notes": ["DFT reaches this structure both by itself and after a learned potential has taken the relaxation's first steps. No distortion of lower symmetry was looked for, except any that an order of spins or orbitals brings, so the crystal may be unstable against one.", "The crystal's relaxation moved far from the starting structure.", "Through its 4 Se and 2 Cl, Tl1 shares edges with 10 Tl, and corners with 8 Tl (Tl–Se/Cl–Tl 110 to 175°). Through its 2 Se and 3 Cl, Tl2 shares edges with 8 Tl, and corners with 6 Tl (Tl–Se/Cl–Tl 110 to 175°).", "No moments survive from a start with parallel spins.", "The band gap is indirect, from a point near k = (0.5, 0.43, −0.5) to a point near k = (0.25, 0, −0.34). The least direct gap lies at a point near k = (0.26, 0, −0.33). Here k is in the reciprocal axes of the conventional cell."], "on_the_method": {"known_error": "On compounds with a large volume per atom in our tests, it missed measured formation enthalpies by 0.06 eV per atom and volumes by 1.7% on average. Its competing phases and elements may have used any of our builds. Put on one zero, their energies agreed within 0.13 meV per atom in nine of ten, but about one magnetic run in fifty ended in another state."}}, "run_times": {"relaxation_and_ground_state": ["The learned potential PET-MAD, first guess at the structure, which DFT may not use (10 atoms): 14 s on 4 vCPUs (Intel Xeon).", "Our DFT code, r²SCAN+rVV10 single point, 3 runs (10 atoms): from 7 s (24 k-points) to 27 s (36 k-points, spin-polarised) on 4 vCPUs (Intel Xeon), summing to 52 s.", "Our DFT code, r²SCAN+rVV10 relaxation, 2 runs (10 atoms): 16 s (168 k-points, 3 steps) and 24 s (36 k-points, 12 steps) on 16 vCPUs (Intel Xeon).", "Our DFT code, r²SCAN+rVV10 relaxation, 2 runs (10 atoms, 24 k-points): 17 s (5 steps) and 25 s (9 steps) on 4 vCPUs (Intel Xeon).", "Our DFT code, r²SCAN+rVV10 single point with band energies, 2 runs (10 atoms, 36 k-points): 9 s (bands at 102 k-points) and 11 s (bands at 48 k-points) on 16 vCPUs (Intel Xeon).", "Our DFT code, r²SCAN+rVV10 single point with band energies, 2 runs (10 atoms, 36 k-points): 9 s (bands at 10 k-points) and 17 s (bands at 27 k-points) on 4 vCPUs (Intel Xeon).", "Our DFT code, r²SCAN+rVV10+SOC single point with band energies, 2 runs (10 atoms, 24 k-points): 10 s (bands at 14 k-points) and 10 s (with a search for the band edges over many further k-points) on 16 vCPUs (Intel Xeon).", "Together these used 30 vCPU-minutes."]}}